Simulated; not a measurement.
{"material": "amorphous Fe₆₉Co₁₆Sc₁₅", "nominal_atomic_percent": {"Co": 16.0, "Fe": 69.0, "Sc": 15.0}, "how_its_cells_were_made": "The learned potential PET-OMat-S 1.0 cooled 4 melts of about 100 atoms (starting temperature 1600 to 1800 K) at 12 to 14 K/ps, with its pressure corrected to DFT's, to 45% of their starting temperature, and then to 300 K in a few ps. VASP, in r²SCAN at one k-point, with collinear spin from a ferromagnetic start, then relaxed each glass's atoms and volume at 0 K. So fast a quench leaves more disorder than a real glass has, and the composition may really crystallise or unmix.", "cell": "Number 1 of 4. One cell's values scatter about the glass's.", "atoms_in_the_cell": {"Co": 15, "Fe": 67, "Sc": 15}, "structure": {"method": "A learned potential's quench, relaxed in r²SCAN by VASP.", "cubic_cell_side_angstrom": 10.906, "positions_angstrom": {"Co": [[8.89, 3.43, 2.21], [5.85, 1.3, 1.38], [0.82, 0.53, 10.86], [2.63, 5.93, 7.75], [2.66, 10.65, 4.33], [3.89, 9.82, 8.67], [6.04, 7.27, 5.19], [7.05, 5.14, 2.34], [8.25, 7.26, 4.55], [0.17, 4.24, 1.61], [2.88, 3.73, 8.7], [9.52, 5.7, 2.97], [6.55, 0.01, 3.38], [3.74, 3.81, 0.1], [9.82, 7.3, 6.47]], "Fe": [[10.12, 5.38, 5.27], [5.38, 9.64, 6.86], [1.37, 10.17, 8.5], [3.38, 5.04, 3.96], [4.87, 3.7, 2.23], [1.06, 1.53, 4.57], [10.57, 3.4, 3.91], [7.09, 9.91, 1.05], [7.88, 10.53, 7.77], [7.15, 3.15, 0.57], [5.78, 5.02, 4.36], [2.65, 9.97, 10.79], [4.53, 2.67, 7.39], [2.6, 7.93, 9.27], [9.21, 1.41, 4.03], [5.41, 0.83, 5.5], [0.36, 6.81, 1.73], [10.68, 1.34, 2.14], [8.85, 10.01, 3.13], [8.42, 8.9, 9.97], [4.29, 2.93, 4.79], [5.41, 4.57, 8.72], [9.92, 9.2, 7.92], [7.76, 0.92, 5.74], [1.0, 2.14, 8.68], [5.36, 2.42, 9.96], [9.9, 0.2, 9.29], [6.28, 9.3, 9.18], [1.53, 2.81, 0.11], [6.63, 2.48, 3.47], [6.93, 6.78, 9.35], [8.14, 4.27, 4.34], [6.78, 8.42, 3.0], [1.3, 6.61, 5.8], [8.15, 1.22, 1.78], [7.61, 8.17, 7.27], [1.02, 5.46, 3.63], [4.29, 1.11, 3.3], [7.5, 0.6, 10.18], [0.34, 9.28, 1.92], [7.0, 9.5, 5.18], [0.18, 10.37, 3.98], [2.49, 5.35, 1.61], [3.75, 6.87, 5.35], [9.0, 8.03, 1.79], [2.5, 7.67, 0.81], [6.77, 7.58, 0.71], [9.26, 9.56, 5.56], [5.57, 0.68, 8.19], [4.57, 9.24, 4.65], [4.65, 8.28, 10.61], [9.51, 10.52, 0.67], [5.04, 10.87, 10.51], [10.49, 7.79, 4.07], [2.87, 8.62, 6.76], [3.88, 6.04, 10.2], [9.24, 3.12, 6.0], [3.11, 1.25, 9.4], [1.95, 0.17, 2.13], [3.55, 1.46, 0.87], [6.46, 3.11, 5.9], [7.73, 4.58, 9.39], [0.74, 7.48, 7.95], [5.94, 5.22, 0.24], [4.42, 4.82, 6.43], [0.72, 9.19, 6.04], [9.28, 6.87, 8.76]], "Sc": [[10.45, 4.65, 7.88], [4.94, 7.22, 7.82], [7.54, 5.49, 6.79], [7.71, 2.36, 8.18], [4.74, 6.68, 2.38], [1.79, 3.8, 5.97], [8.94, 5.72, 0.38], [2.93, 0.64, 6.66], [0.12, 8.53, 10.39], [10.5, 0.83, 6.68], [2.2, 2.91, 2.78], [1.19, 5.53, 10.19], [2.18, 8.1, 3.57], [4.43, 9.76, 1.97], [9.75, 2.57, 10.64]]}}, "density": {"method": "The volume that VASP's r²SCAN gave after the learned potential's quench.", "known_error": "Against 31 measured amorphous metals it was 3% high on average, and its root-mean-square error in a change was 9%.", "g_per_cm3": 6.79}}